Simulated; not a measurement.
{"formula": "KO2", "space_group": "I4/mmm", "property": "magnetic order and moments", "units": {"net spin moment": "μB per formula unit", "spin moment of O": "μB"}, "notes": ["An atom's calculated moment is the spin within a sphere whose radius is about 0.4 of its shortest bond. That isn't what is measured: in an ionic crystal it leaves out part of the ion's spin, a tenth in one test. So no difference from a measured moment is worked out.", "The measured volume is a single paper's, mostly at room temperature, and other papers' can differ from it by 1 or 2%.", "A ground state's magnetic order is among collinear orders.", "A ground state's net spin moment is of the spins alone.", "A ground state's spin moment of O is of the spin within an atomic sphere.", "A hybrid's magnetic order is among a few collinear orders from r²SCAN's search.", "The starting structure is a measured one from the Crystallography Open Database, with 3 atoms in the primitive cell.", "Each ground state has the lowest of a few collinear magnetic orders, which needn't be the real crystal's.", "A method without structure_from relaxed the crystal itself. Its time sums all of its runs on this crystal, with any search of magnetic orders. A method with structure_from starts from that ground state, whose runs its time leaves out, and so does one with relaxed_again_from, which then relaxes the crystal by its own method. Runs on elements and free atoms, which many crystals share, are mostly left out too. Machines differ, so like runs' times can differ severalfold. K-points are counted before symmetry."], "notes_on_several_methods": [{"methods": ["LDA", "AM05", "BLYP", "PBE", "PBEsol", "revPBE", "RPBE", "BEEF-vdW", "optB86b-vdW", "optB88-vdW", "PBE+D3", "rev-vdW-DF2", "revPBE+D3", "rVV10", "vdW-DF-cx", "vdW-DF2", "vdW-DF3-opt2", "LAK", "r²SCAN", "r²SCAN+D3", "r²SCAN+D4", "r²SCAN+rVV10", "SCAN"], "note": "The ground state's runs didn't search the filling of the open d or f shell, so a state of lower energy, perhaps with a gap, may have been missed."}], "calculated": {"the local density approximation": [{"method": "LDA", "program": "our DFT code", "values": {"magnetic order": "ferromagnetic", "net spin moment": 1.0, "spin moment of O": 0.31}, "volume_above_measured_percent": -18.2, "vCPU_hours": 0.41, "longest_run": "Our DFT code, LDA single point with band energies (3 atoms, 4,800 k-points, bands at 9 k-points, spin-polarised): 17 s on 4 vCPUs (Intel Xeon)"}], "GGAs": [{"method": "AM05", "program": "VASP 6.6.1", "values": {"magnetic order": "ferromagnetic", "net spin moment": 1.0, "spin moment of O": 0.32}, "volume_above_measured_percent": -5.5}, {"method": "BLYP", "program": "our DFT code", "values": {"magnetic order": "ferromagnetic", "net spin moment": 1.0, "spin moment of O": 0.33}, "volume_above_measured_percent": 1.0, "vCPU_hours": 0.33, "longest_run": "Our DFT code, BLYP single point with band energies (3 atoms, 4,608 k-points, bands at 336 k-points, spin-polarised): 23 s on 4 vCPUs (Intel Xeon)"}, {"method": "PBE", "program": "VASP 6.6.1", "values": {"magnetic order": "ferromagnetic", "net spin moment": 1.0, "spin moment of O": 0.32}, "volume_above_measured_percent": -2.4}, {"method": "PBE", "program": "our DFT code", "values": {"magnetic order": "ferromagnetic", "net spin moment": 1.0, "spin moment of O": 0.32}, "volume_above_measured_percent": -2.4, "vCPU_hours": 0.4, "longest_run": "Our DFT code, PBE single point with band energies (3 atoms, 4,608 k-points, bands at 336 k-points, spin-polarised): 23 s on 4 vCPUs (Intel Xeon)"}, {"method": "PBEsol", "program": "our DFT code", "values": {"magnetic order": "ferromagnetic", "net spin moment": 1.0, "spin moment of O": 0.32}, "volume_above_measured_percent": -10.0, "vCPU_hours": 0.42, "longest_run": "Our DFT code, PBEsol single point (12 atoms, 1,152 k-points, spin-polarised): 27 s on 16 vCPUs (Intel Xeon)"}, {"method": "PBEsol", "program": "VASP 6.6.1", "values": {"magnetic order": "ferromagnetic", "net spin moment": 1.0, "spin moment of O": 0.32}, "volume_above_measured_percent": -10.1}, {"method": "revPBE", "program": "our DFT code", "values": {"magnetic order": "ferromagnetic", "net spin moment": 1.0, "spin moment of O": 0.32}, "volume_above_measured_percent": 7.2, "vCPU_hours": 0.3, "longest_run": "Our DFT code, revPBE single point with band energies (3 atoms, 16×16×16 k-mesh, bands at 301 k-points, spin-polarised): 22 s on 4 vCPUs (Intel Xeon)"}, {"method": "RPBE", "program": "our DFT code", "values": {"magnetic order": "ferromagnetic", "net spin moment": 1.0, "spin moment of O": 0.32}, "volume_above_measured_percent": 9.2, "vCPU_hours": 0.29, "longest_run": "Our DFT code, RPBE single point with band energies (3 atoms, 3,456 k-points, bands at 301 k-points, spin-polarised): 21 s on 4 vCPUs (Intel Xeon)"}], "GGAs with dispersion forces": [{"method": "BEEF-vdW", "program": "VASP 6.6.1", "values": {"magnetic order": "ferromagnetic", "net spin moment": 1.0, "spin moment of O": 0.33}, "volume_above_measured_percent": 2.7}, {"method": "optB86b-vdW", "program": "VASP 6.6.1", "values": {"magnetic order": "ferromagnetic", "net spin moment": 1.0, "spin moment of O": 0.33}, "volume_above_measured_percent": -9.1}, {"method": "optB88-vdW", "program": "VASP 6.6.1", "values": {"magnetic order": "ferromagnetic", "net spin moment": 1.0, "spin moment of O": 0.33}, "volume_above_measured_percent": -9.1}, {"method": "PBE+D3", "program": "our DFT code", "values": {"magnetic order": "ferromagnetic", "net spin moment": 1.0, "spin moment of O": 0.32}, "volume_above_measured_percent": -6.7, "vCPU_hours": 0.38, "longest_run": "Our DFT code, PBE+D3 relaxation (12 atoms, 1,152 k-points, spin-polarised, 4 steps): 17 s on 16 vCPUs (AMD EPYC)"}, {"method": "rev-vdW-DF2", "program": "VASP 6.6.1", "values": {"magnetic order": "ferromagnetic", "net spin moment": 1.0, "spin moment of O": 0.33}, "volume_above_measured_percent": -8.6}, {"method": "revPBE+D3", "program": "our DFT code", "values": {"magnetic order": "ferromagnetic", "net spin moment": 1.0, "spin moment of O": 0.32}, "volume_above_measured_percent": -2.2, "vCPU_hours": 0.46, "longest_run": "Our DFT code, revPBE+D3 single point with band energies (3 atoms, 4,608 k-points, bands at 336 k-points, spin-polarised): 25 s on 4 vCPUs (Intel Xeon)"}, {"method": "rVV10", "program": "VASP 6.6.1", "values": {"magnetic order": "ferromagnetic", "net spin moment": 1.0, "spin moment of O": 0.33}, "volume_above_measured_percent": -9.4}, {"method": "vdW-DF-cx", "program": "VASP 6.6.1", "values": {"magnetic order": "ferromagnetic", "net spin moment": 1.0, "spin moment of O": 0.33}, "volume_above_measured_percent": -7.7}, {"method": "vdW-DF2", "program": "VASP 6.6.1", "values": {"magnetic order": "ferromagnetic", "net spin moment": 1.0, "spin moment of O": 0.33}, "volume_above_measured_percent": -3.9}, {"method": "vdW-DF3-opt2", "program": "VASP 6.6.1", "values": {"magnetic order": "ferromagnetic", "net spin moment": 1.0, "spin moment of O": 0.33}, "volume_above_measured_percent": -10.2}], "meta-GGAs": [{"method": "LAK", "program": "VASP 6.6.1", "values": {"magnetic order": "ferromagnetic", "net spin moment": 1.0, "spin moment of O": 0.34}, "volume_above_measured_percent": -10.2}, {"method": "MS2", "program": "VASP 6.6.1", "qualified_as": {"net spin moment": "in its own antiferromagnetic order"}, "values": {"magnetic order": "antiferromagnetic", "net spin moment": 0.0, "spin moment of O": 0.31}, "volume_above_measured_percent": -2.8, "notes_on_the_results": {"notes": ["Its relaxed structure has space group Fmmm."]}}, {"method": "revTPSS", "program": "VASP 6.6.1", "qualified_as": {"net spin moment": "in its own antiferromagnetic order"}, "values": {"magnetic order": "antiferromagnetic", "net spin moment": 0.0, "spin moment of O": 0.3}, "volume_above_measured_percent": -2.6, "notes_on_the_results": {"notes": ["Its relaxed structure has space group Immm, to within 0.1 Å."]}}, {"method": "r²SCAN", "program": "our DFT code", "qualified_as": {"magnetic order": "undecided"}, "values": {"magnetic order": "ferromagnetic", "net spin moment": 1.0, "spin moment of O": 0.32}, "volume_above_measured_percent": -7.5, "vCPU_hours": 0.35, "longest_run": "Our DFT code, r²SCAN relaxation (3 atoms, 4,500 k-points, spin-polarised, 5 steps): 49 s on 4 vCPUs (Intel Xeon Platinum 8259CL)"}, {"method": "r²SCAN", "program": "VASP 6.6.1", "qualified_as": {"magnetic order": "undecided"}, "values": {"magnetic order": "ferromagnetic", "net spin moment": 1.0, "spin moment of O": 0.34}, "volume_above_measured_percent": -9.4}, {"method": "r²SCAN+D3", "program": "our DFT code", "qualified_as": {"magnetic order": "undecided"}, "values": {"magnetic order": "ferromagnetic", "net spin moment": 1.0, "spin moment of O": 0.32}, "volume_above_measured_percent": -9.6, "vCPU_hours": 0.89, "longest_run": "Our DFT code, r²SCAN+D3 single point with band energies (3 atoms, 4,320 k-points, bands at 1,180 k-points, spin-polarised): 24 s on 16 vCPUs (AMD EPYC)"}, {"method": "r²SCAN+D4", "program": "our DFT code", "qualified_as": {"magnetic order": "undecided"}, "values": {"magnetic order": "ferromagnetic", "net spin moment": 1.0, "spin moment of O": 0.32}, "volume_above_measured_percent": -8.7, "vCPU_hours": 0.82, "longest_run": "Our DFT code, r²SCAN+D4 single point with band energies (3 atoms, 4,320 k-points, bands at 2,120 k-points, spin-polarised): 24 s on 16 vCPUs (AMD EPYC)"}, {"method": "r²SCAN+rVV10", "program": "our DFT code", "qualified_as": {"magnetic order": "undecided"}, "values": {"magnetic order": "ferromagnetic", "net spin moment": 1.0, "spin moment of O": 0.33}, "volume_above_measured_percent": -10.4, "vCPU_hours": 0.87, "longest_run": "Our DFT code, r²SCAN+rVV10 relaxation (6 atoms, 1,008 k-points, spin-polarised, 5 steps): 25 s on 16 vCPUs (AMD EPYC)"}, {"method": "SCAN", "program": "VASP 6.6.1", "values": {"magnetic order": "ferromagnetic", "net spin moment": 1.0, "spin moment of O": 0.34}, "volume_above_measured_percent": -10.6}], "hybrid functionals": [{"method": "B3LYP", "program": "our DFT code", "qualified_as": {"magnetic order": "undecided", "net spin moment": "in its own antiferromagnetic order"}, "values": {"magnetic order": "antiferromagnetic", "net spin moment": 0.0, "spin moment of O": 0.31}, "volume_above_measured_percent": 0.0, "vCPU_hours": 2.9, "longest_run": "Our DFT code, B3LYP relaxation (6 atoms, 256 k-points, spin-polarised, 6 steps): 1.9 min on 16 vCPUs (AMD EPYC)"}, {"method": "HSE06", "program": "our DFT code", "qualified_as": {"magnetic order": "undecided", "net spin moment": "in its own antiferromagnetic order"}, "values": {"magnetic order": "antiferromagnetic", "net spin moment": 0.0, "spin moment of O": 0.31}, "volume_above_measured_percent": -2.2, "vCPU_hours": 2.3, "longest_run": "Our DFT code, HSE06 relaxation (3 atoms, 6×6×6 k-mesh, spin-polarised, 5 steps): 81 s on 16 vCPUs (Intel Xeon)"}, {"method": "HSE06", "program": "VASP 6.6.1", "qualified_as": {"net spin moment": "in its own antiferromagnetic order"}, "values": {"magnetic order": "antiferromagnetic", "net spin moment": 0.0, "spin moment of O": 0.31}, "volume_above_measured_percent": 0.1, "notes_on_the_results": {"notes": ["Its relaxed structure has space group Fmmm."]}}, {"method": "HSE06+D3", "program": "our DFT code", "qualified_as": {"net spin moment": "in its own antiferromagnetic order"}, "values": {"magnetic order": "antiferromagnetic", "net spin moment": 0.0, "spin moment of O": 0.3}, "volume_above_measured_percent": -8.0, "vCPU_hours": 2.3, "longest_run": "Our DFT code, HSE06+D3 relaxation (3 atoms, 6×6×6 k-mesh, spin-polarised, 5 steps): 73 s on 16 vCPUs (AMD EPYC)"}, {"method": "HSEsol", "program": "our DFT code", "qualified_as": {"net spin moment": "in its own antiferromagnetic order"}, "values": {"magnetic order": "antiferromagnetic", "net spin moment": 0.0, "spin moment of O": 0.3}, "volume_above_measured_percent": -8.1, "vCPU_hours": 8.6, "longest_run": "Our DFT code, HSEsol relaxation (6 atoms, 256 k-points, spin-polarised, 5 steps): 9.4 min on 16 vCPUs (Intel Xeon)"}, {"method": "PBE0", "program": "our DFT code", "qualified_as": {"net spin moment": "in its own antiferromagnetic order"}, "values": {"magnetic order": "antiferromagnetic", "net spin moment": 0.0, "spin moment of O": 0.31}, "volume_above_measured_percent": -2.3, "vCPU_hours": 3.1, "longest_run": "Our DFT code, PBE0 relaxation (6 atoms, 256 k-points, spin-polarised, 6 steps): 2.4 min on 16 vCPUs (AMD EPYC)"}, {"method": "r²SCAN0", "program": "our DFT code", "qualified_as": {"net spin moment": "in its own antiferromagnetic order"}, "values": {"magnetic order": "antiferromagnetic", "net spin moment": 0.0, "spin moment of O": 0.32}, "volume_above_measured_percent": -7.3, "vCPU_hours": 2.5, "longest_run": "Our DFT code, r²SCAN0 relaxation (6 atoms, 256 k-points, spin-polarised, 5 steps): 80 s on 16 vCPUs (AMD EPYC)"}, {"method": "r²SCANh", "program": "our DFT code", "qualified_as": {"magnetic order": "undecided"}, "values": {"magnetic order": "ferromagnetic", "net spin moment": 1.0, "spin moment of O": 0.32}, "volume_above_measured_percent": -7.2, "vCPU_hours": 1.9, "longest_run": "Our DFT code, r²SCANh relaxation (6 atoms, 256 k-points, spin-polarised, 4 steps): 63 s on 16 vCPUs (AMD EPYC)"}]}, "without_a_value": [{"methods": ["r²SCAN-L in VASP"], "why": "Our set-up doesn't run it."}, {"methods": ["OFR2 in VASP"], "why": "Our set-up doesn't run it."}], "notes_on_the_results": {"notes_on_several_methods": [{"methods": ["LAK", "r²SCAN in our DFT code", "r²SCAN+D3", "r²SCAN+D4", "r²SCAN+rVV10", "B3LYP", "HSE06 in our DFT code", "HSE06+D3", "HSEsol", "PBE0", "r²SCAN0", "r²SCANh"], "note": "Its relaxed structure has space group Immm."}]}}